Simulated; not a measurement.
{"formula": "Ba2Pt3AuSb4", "space_group": "P-4m2", "property": "electric field gradients and quadrupole couplings", "method": {"name": "r²SCAN+rVV10", "program": "dft", "known_error": "These runs use's own PAW data, which differ from the ground state's."}, "notes": ["The gradients are for atoms at rest. Vzz is the tensor's principal value of largest size. A coupling is the size of eQVzz/h, for the isotope's tabulated quadrupole moment Q (Stone, IAEA, INDC(NDS)-0833, 2021). A site's number counts its element's sites in the structure's order.", "Spin–orbit coupling is left out, which can move the gradients at and beside Pt, Au and Sb. In our tests it moved some heavy elements' by next to nothing, and Bi's in Bi₂Se₃ by over half."], "values": {"sites": {"Ba": {"Vzz_1e21_V_per_m2": -1.5, "asymmetry": 0.33, "isotope": "137Ba", "quadrupole_coupling_size_MHz": 8.56, "highest_NQR_line_MHz": 4.36}, "Pt1": {"Vzz_1e21_V_per_m2": -6.67, "asymmetry": 0.0}, "Pt2": {"Vzz_1e21_V_per_m2": -5.2, "asymmetry": 0.17}, "Au": {"Vzz_1e21_V_per_m2": -6.96, "asymmetry": 0.0, "Vzz_axis": "along c", "isotope": "197Au", "quadrupole_coupling_size_MHz": 92.1, "highest_NQR_line_MHz": 46.1}, "Sb1": {"Vzz_1e21_V_per_m2": -17.1, "asymmetry": 0.0, "isotope": "121Sb", "quadrupole_coupling_size_MHz": 225, "highest_NQR_line_MHz": 67.4}, "Sb2": {"Vzz_1e21_V_per_m2": -16.7, "asymmetry": 0.0, "isotope": "121Sb", "quadrupole_coupling_size_MHz": 219, "highest_NQR_line_MHz": 65.7}, "Sb3": {"Vzz_1e21_V_per_m2": -2.2, "asymmetry": 0.11, "isotope": "121Sb", "quadrupole_coupling_size_MHz": 28.9, "highest_NQR_line_MHz": 8.66}}}, "structure": {"cell": {"a": 4.795, "c": 10.625}, "sites": [["Ba", "2g", 0, 0.5, 0.2449], ["Pt", "1a", 0, 0, 0], ["Pt", "2g", 0, 0.5, 0.6166], ["Au", "1b", 0.5, 0.5, 0], ["Sb", "1c", 0.5, 0.5, 0.5], ["Sb", "1d", 0, 0, 0.5], ["Sb", "2g", 0, 0.5, 0.869]], "relaxed_in": "r²SCAN+rVV10", "starting_structure": "a calculated one from the Alexandria database"}, "ground_state": {"method": "r²SCAN+rVV10", "program": "dft", "energy_above_hull_meV_per_atom": 18, "magnetic_order": "none"}, "notes_on_the_results": {"notes": ["By Löwdin's projections in the DFT code, Au's d orbitals hold 9.67 electrons, and dxy + dx²−y² − (dxz + dyz)/2 − dz² is +0.01, with z along the axis of Vzz. These counts move charge from anions to cations, so they compare only between sites with like neighbours, and to about 0.03 electron. A positive imbalance makes Vzz more positive, but uneven p orbitals, which aren't counted, often outweigh it.", "The gradient at Pt1 and Pt2 is what is left of large parts that cancel.", "The gradient at Au is less sure than the known error says. Those of linear gold(I) were 11 to 38% too small, and those of square-planar gold(III) up to 1.9 mm/s off, most of all where the measured one is near zero.", "At Ba, Pt1, Pt2, Sb1, Sb2 and Sb3, a coarser mesh of k-points may change the gradient by up to a quarter, or by 0.04 × 10²¹ V/m² where it is small.", "We haven't compared a gradient at Pt1 and Pt2 with measurement, so the known error doesn't cover it."]}, "run_times": {"this_property": ["r²SCAN+rVV10 single point with electric field gradients (10 atoms, 1,620 k-points): 2.5 min on 4 vCPUs (Intel Xeon).", "r²SCAN+rVV10 single point with electric field gradients on a coarser k-mesh as a check (10 atoms, 768 k-points): 93 s on 4 vCPUs (Intel Xeon).", "r²SCAN+rVV10 single point (10 atoms, 384 k-points): 47 s on 4 vCPUs (AMD EPYC).", "Together these used 19 vCPU-minutes."]}}